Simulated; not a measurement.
{"formula": "Bi(SeO3)Cl", "space_group": "Pnma", "property": "effective masses", "method": {"name": "r²SCAN without spin–orbit coupling or phonons, as the bare bands' conductivity masses, averaged over each edge's carriers at 300 K", "program": "The DFT code and BoltzTraP2 26.3.1"}, "notes": ["A carrier's mass is the harmonic mean over directions.", "The distance to the next band is the least at one k-point, among the states within 0.1 eV of the edge.", "Spin–orbit coupling on its heavy atoms can change the masses markedly.", "Coordinates of k are in the reciprocal axes of the conventional cell.", "The remaining notes are on the crystal's structure and ground state.", "With spin–orbit coupling a gap in r²SCAN is usually too narrow, so it needn't be nearer the real one than the gap without."], "caution": "Some of these results are doubtful; see the notes after them.", "structure": {"cell": {"a": 11.904, "b": 5.336, "c": 7.006}, "sites": [["Bi", "4c", 0.0497, 0.25, 0.2049], ["Se", "4c", 0.2886, 0.25, 0.5131], ["Cl", "4c", 0.4395, 0.25, 0.8913], ["O", "4c", 0.2302, 0.25, 0.2923], ["O", "8d", 0.1166, 0.5112, 0.976]], "relaxed_in": "r²SCAN", "starting_structure": "a measured one from the Crystallography Open Database"}, "values": {"electron_mass_mₑ": 1.1, "electron_masses_by_direction_mₑ": {"along b": 0.77, "along c": 1.2, "along a": 1.6}, "electron_density_of_states_mass_mₑ": 2.1, "effective_density_of_conduction_states_at_300_K_per_cm3": 7.4e+19, "conduction_bottom_at": "zone-boundary point k = (0.5, 0, 0.5)", "distance_to_the_next_conduction_band_eV": 0.0, "hole_mass_mₑ": 5.0, "hole_masses_by_direction_mₑ": {"along a": 3.6, "along b": 4.8, "along c": 8.6}, "hole_density_of_states_mass_mₑ": 10, "effective_density_of_valence_states_at_300_K_per_cm3": 8.1e+20, "valence_top_at": "near k = (0, 0.5, 0.13)", "distance_to_the_next_valence_band_eV": 0.0}, "ground_state": {"method": "r²SCAN", "program": "dft", "energy_above_hull_meV_per_atom": 0, "magnetic_order": "none"}, "notes_on_the_results": {"notes": ["Two bands meet at the conduction bottom, to within 5 meV.", "The remaining notes are on the crystal's structure and ground state.", "The crystal's relaxation began in space group Pna2_1 with 24 atoms in the primitive cell, and ended within 0.03 Å of the higher symmetry of space group Pnma.", "Without spin–orbit coupling, a wide gap in r²SCAN of an oxide of Bi is typically within about 10% of the measured edge of absorption."], "on_the_method": {"known_error": "We have no test on bands as narrow as its holes', whose masses depend strongly on the functional, and whose real carriers often hop as small polarons."}}, "run_times": {"this_property": ["r²SCAN single point with band energies, 6 runs (24 atoms, 24 k-points): from 17 s (bands at 30 k-points) to 80 s (bands at 320 k-points) on 16 vCPUs (AMD EPYC), summing to 5.2 min.", "r²SCAN single point with band energies (24 atoms, 24 k-points, bands at 1 k-point): 18 s on 4 vCPUs (AMD EPYC).", "BoltzTraP2, band interpolation and Boltzmann transport (24 atoms, 14 bands, 546 irreducible k-points): 13 s on 4 vCPUs (Intel Xeon).", "Together these used 86 vCPU-minutes."]}}